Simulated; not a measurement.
{"formula": "Y3AlC", "space_group": "Pm-3m", "property": "electric field gradients and quadrupole couplings", "method": {"name": "r²SCAN", "program": "dft", "known_error": "In our tests on 74 crystals, 83 quadrupole couplings of various elements lay typically 10% from the measured ones, and within 25% four times in five, though small ones can be far off."}, "notes": ["The gradients are for atoms at rest. Vzz is the tensor's principal value of largest size."], "caution": "The crystal's structure or ground state is in some doubt; see the notes after the results.", "values": {"sites": {"Y": {"Vzz_1e21_V_per_m2": -22.4, "asymmetry": 0.0, "Vzz_axis": "along ⟨100⟩ (towards a neighbouring C)"}, "Al": {"Vzz_1e21_V_per_m2": 0.0}, "C": {"Vzz_1e21_V_per_m2": 0.0}}}, "structure": {"cell": {"a": 4.887}, "sites": [["Y", "3c", 0, 0.5, 0.5], ["Al", "1a", 0, 0, 0], ["C", "1b", 0.5, 0.5, 0.5]], "relaxed_in": "r²SCAN", "starting_structure": "a calculated one from the Materials Project"}, "ground_state": {"method": "r²SCAN", "program": "dft", "energy_above_hull_meV_per_atom": 0, "magnetic_order": "none"}, "notes_on_the_results": {"notes": ["The remaining notes are on the crystal's structure and ground state.", "The ground state's bands, in r²SCAN, touch or overlap only slightly, and that functional can close a real gap."]}, "run_times": {"this_property": ["r²SCAN single point with electric field gradients, 2 runs (5 atoms): 3 s (1,458 k-points) and 9 s (3,456 k-points) on 4 vCPUs."]}}